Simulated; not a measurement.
{"formula": "Mo3Rh6Pt", "space_group": "P2_1/m", "property": "electric field gradients and quadrupole couplings", "method": {"name": "r²SCAN", "program": "dft", "known_error": "These runs use's own PAW data, which differ from the ground state's."}, "notes": ["The gradients are for atoms at rest. Vzz is the tensor's principal value of largest size. A coupling is the size of eQVzz/h, for the isotope's tabulated quadrupole moment Q (Stone, IAEA, INDC(NDS)-0833, 2021). A site's number counts its element's sites in the structure's order.", "Spin–orbit coupling is left out, which can move the gradients at and beside Pt. In our tests it moved some heavy elements' by next to nothing, and Bi's in Bi₂Se₃ by over half.", "We haven't compared a gradient at Pt with measurement, so the known error doesn't cover it."], "caution": "Some of these results are doubtful; see the notes after them.", "values": {"sites": {"Mo1": {"Vzz_1e21_V_per_m2": -2.67, "asymmetry": 0.62, "isotope": "95Mo", "quadrupole_coupling_size_MHz": 1.42, "highest_NQR_line_MHz": 0.4}, "Mo2": {"Vzz_1e21_V_per_m2": 1.29, "asymmetry": 0.29, "isotope": "95Mo", "quadrupole_coupling_size_MHz": 0.689, "highest_NQR_line_MHz": 0.203}, "Mo3": {"Vzz_1e21_V_per_m2": 3.32, "asymmetry": 0.47, "isotope": "95Mo", "quadrupole_coupling_size_MHz": 1.77, "highest_NQR_line_MHz": 0.51}, "Rh1": {"Vzz_1e21_V_per_m2": 0.68, "asymmetry": 0.18}, "Rh2": {"Vzz_1e21_V_per_m2": -0.33, "asymmetry": 0.98}, "Rh3": {"Vzz_1e21_V_per_m2": 1.37, "asymmetry": 0.24}, "Rh4": {"Vzz_1e21_V_per_m2": 1.82, "asymmetry": 0.19}, "Rh5": {"Vzz_1e21_V_per_m2": -2.24, "asymmetry": 0.77}, "Rh6": {"Vzz_1e21_V_per_m2": 1.09, "asymmetry": 0.52}, "Pt": {"Vzz_1e21_V_per_m2": 3.47, "asymmetry": 0.05, "Vzz_axis": "towards a neighbouring Mo"}}}, "structure": {"cell": {"a": 7.277, "b": 4.362, "c": 9.479, "beta": 108.35}, "sites": [["Mo", "2e", 0.0997, 0.25, 0.2318], ["Mo", "2e", 0.2945, 0.25, 0.0311], ["Mo", "2e", 0.693, 0.25, 0.6305], ["Rh", "2e", 0.1049, 0.25, 0.7379], ["Rh", "2e", 0.3076, 0.25, 0.5376], ["Rh", "2e", 0.4954, 0.25, 0.3286], ["Rh", "2e", 0.506, 0.25, 0.8375], ["Rh", "2e", 0.6991, 0.25, 0.1328], ["Rh", "2e", 0.8988, 0.25, 0.9322], ["Pt", "2e", 0.8976, 0.25, 0.4332]], "relaxed_in": "r²SCAN", "starting_structure": "a calculated one from the Alexandria database"}, "ground_state": {"method": "r²SCAN", "program": "dft", "energy_above_hull_meV_per_atom": 46, "magnetic_order": "none"}, "notes_on_the_results": {"notes": ["By Löwdin's projections in the DFT code, Pt's d orbitals hold 8.87 electrons, and dxy + dx²−y² − (dxz + dyz)/2 − dz² is +0.02, with z along the axis of Vzz. These counts move charge from anions to cations, so they compare only between sites with like neighbours, and to about 0.03 electron. A positive imbalance makes Vzz more positive, but uneven p orbitals, which aren't counted, often outweigh it.", "The gradient at Pt is what is left of large parts that cancel.", "At Mo1, Mo2, Mo3, Rh1, Rh2, Rh3, Rh4, Rh5 and Rh6, a coarser mesh of k-points may change the gradient by up to a quarter, or by 0.04 × 10²¹ V/m² where it is small.", "Where the asymmetry is near 1, Vzz's sign and axis say little."]}, "run_times": {"this_property": ["r²SCAN single point with electric field gradients (20 atoms, 700 k-points): 68 s on 16 vCPUs (Intel Xeon).", "r²SCAN single point with electric field gradients on a coarser k-mesh as a check (20 atoms, 320 k-points): 3.3 min on 4 vCPUs (Intel Xeon).", "r²SCAN single point (20 atoms, 320 k-points): 2.8 min on 16 vCPUs (Intel Xeon).", "Together these used 76 vCPU-minutes."]}}